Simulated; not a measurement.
{"formula": "C3H6N2O4", "space_group": "P2_1/c", "property": "effective masses", "method": {"name": "r²SCAN+rVV10 without spin–orbit coupling or phonons, as the bare bands' conductivity masses, averaged over each edge's carriers at 300 K", "program": "The DFT code and BoltzTraP2 26.3.1"}, "notes": ["A carrier's mass is the harmonic mean over directions.", "The distance to the next band is the least at one k-point, among the states within 0.1 eV of the edge.", "A density-of-states mass gives the effective density of states at 300 K, and can lie under the conductivity mass where a band isn't parabolic.", "Values are capped at 50 mₑ. A heavier mass is only rough, and the interpolation's noise can make it far too light.", "Coordinates of k are in the reciprocal axes of the conventional cell.", "The remaining notes are on the crystal's structure and ground state.", "In a crystal of molecules, the gap in r²SCAN+rVV10 was typically 35 to 45% narrower than by G₀W₀ in our tests."], "structure": {"cell": {"a": 9.84, "b": 5.827, "c": 9.382, "beta": 104.42}, "sites": [["C", "4e", 0.0637, 0.1981, 0.35], ["C", "4e", 0.1741, 0.2012, 0.2646], ["C", "4e", 0.4211, 0.215, 0.3177], ["H", "4e", 0.0399, 0.6993, 0.2265], ["H", "4e", 0.0728, 0.1515, 0.9211], ["H", "4e", 0.0729, 0.0434, 0.4173], ["H", "4e", 0.1701, 0.1445, 0.6982], ["H", "4e", 0.1693, 0.0502, 0.195], ["H", "4e", 0.473, 0.7363, 0.4589], ["O", "4e", 0.2387, 0.6951, 0.4665], ["O", "4e", 0.3038, 0.705, 0.1965], ["O", "4e", 0.3101, 0.1995, 0.3723], ["O", "4e", 0.4211, 0.2119, 0.1887], ["N", "4e", 0.3263, 0.75, 0.0777], ["N", "4e", 0.4618, 0.7372, 0.0634]], "relaxed_in": "r²SCAN+rVV10", "starting_structure": "a measured one from the Crystallography Open Database"}, "values": {"electron_mass_mₑ": 8.1, "electron_masses_by_direction_mₑ": {"along c": 3.6, "along b": 11, "normal to the bc plane": "over 50"}, "electron_density_of_states_mass_mₑ": 12, "effective_density_of_conduction_states_at_300_K_per_cm3": 1e+21, "conduction_bottom_at": "near k = (0.5, 0.32, 0)", "distance_to_the_next_conduction_band_eV": 0.0, "hole_mass_mₑ": 22, "hole_masses_by_direction_mₑ": {"along b": 15, "at 14° from [10−1]": 21, "at 17° from [101]": 40}, "hole_density_of_states_mass_mₑ": 18, "effective_density_of_valence_states_at_300_K_per_cm3": 1.9e+21, "valence_top_at": "near k = (0, 0.37, 0)", "distance_to_the_next_valence_band_eV": 0.0}, "ground_state": {"method": "r²SCAN+rVV10", "program": "dft", "energy_above_hull_meV_per_atom": 425, "magnetic_order": "none"}, "notes_on_the_results": {"notes": ["The conduction band comes within 0.02 eV of its bottom at a point near k = (0, 0.37, 0) too.", "Electrons, whose edge lies at a point near k = (0.5, 0.32, 0): 3.63 mₑ along c, 11.0 along b and 220 normal to the bc plane, with a harmonic mean of 8.09. Their band comes within 0.02 eV of that edge at a point near k = (0, 0.37, 0), where the gap counts as direct. Their density-of-states mass, with all bands and valleys, is 11.9 mₑ. At the edge's own wavevector, the next band lies 0.11 eV higher. Among the states within 0.1 eV of the edge, that vertical distance falls to zero.", "The remaining notes are on the crystal's structure and ground state.", "Its volume ends 6% smaller than in the measured structure from which it began. The calculation leaves out thermal and zero-point expansion."], "on_the_method": {"known_error": "We have no test on crystals of molecules or on bands as narrow as its electrons' and holes', whose masses depend strongly on the functional, and whose real carriers often hop as small polarons."}}, "run_times": {"this_property": ["r²SCAN+rVV10 single point with band energies, 6 runs (60 atoms, 16 k-points): from 5 s (bands at 2 k-points) to 77 s (bands at 320 k-points) on 16 vCPUs, summing to 3.1 min.", "BoltzTraP2, band interpolation and Boltzmann transport (60 atoms, 13 bands, 352 irreducible k-points): 5 s on 4 vCPUs (Intel Xeon).", "Together these used 50 vCPU-minutes."]}}